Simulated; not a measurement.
{"formula": "TiFe6Al5", "space_group": "C2/m", "property": "altermagnetism and spin splitting", "method": {"name": "r²SCAN", "program": "dft", "known_error": "Its classing of a given order agreed with a second analysis for all 137 antiferromagnets in our tests, so it is as sure as the calculated order and structure."}, "notes": ["These values belong to the calculated collinear order, which may well not be the real one, and another order would have others.", "The remaining notes are on the crystal's structure and ground state.", "r²SCAN puts the magnetic metals Cr, Fe and Co too low in energy beside many of their compounds, so one that has been made can seem unstable, most of all where that element is among its competing phases.", "r²SCAN can give a metal moments that are too large, or that the real one lacks, and can choose the wrong order."], "caution": "The crystal's structure or ground state is in some doubt; see the notes after the results.", "structure": {"cell": {"a": 12.657, "b": 5.89, "c": 4.091, "beta": 104.71}, "sites": [["Ti", "2a", 0, 0, 0], ["Fe", "4h", 0, 0.2506, 0.5], ["Fe", "8j", 0.1763, 0.2509, 0.1409], ["Al", "2b", 0, 0.5, 0], ["Al", "4i", 0.1587, 0, 0.6281], ["Al", "4i", 0.3421, 0, 0.37]], "relaxed_in": "r²SCAN", "starting_structure": "a calculated one from the Alexandria database"}, "values": {"is_altermagnet": false, "largest_spin_moment_within_a_sphere_μB": 2.03, "best_other_order_less_best_altermagnet_meV_per_magnetic_atom": -26}, "ground_state": {"method": "r²SCAN", "program": "dft", "energy_above_hull_meV_per_atom": 71, "magnetic_order": "antiferromagnetic"}, "notes_on_the_results": {"notes": ["In the calculated order, spins are parallel out to 2.96 Å, and opposed in all of the Fe2–Fe2 pairs at 3.05 Å and in none at 3.82 Å. That leaves out the Fe atoms with smaller moments. An element's sites are numbered as they come in the structure. The real crystal's pattern can be another.", "It isn't an altermagnet, since a translation takes one spin's atoms to the other's, which makes the two spins' bands the same at every k-point. Of the orders that were searched, the best altermagnet lies 26 meV per magnetic atom higher. That compares the best order of each sort on the structure and k-points of the search's rougher runs, and so leaves out what each gains by relaxing.", "The remaining notes are on the crystal's structure and ground state.", "The crystal's relaxation began in space group Immm with 12 atoms in the primitive cell, and didn't keep that symmetry.", "Against the structure on which the magnetic orders were first compared, the lowest one's relaxation strains the crystal by up to 3.7% and shifts atoms by up to 0.14 Å."]}}